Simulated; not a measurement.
{"formula": "Pb2Cu3B4O11", "space_group": "P2/c", "property": "relaxed structure and formation energy", "method": {"name": "r²SCAN", "program": "dft", "known_error": "On oxides and halides in our tests, it missed measured formation enthalpies by 0.07 eV per atom and volumes by 1% on average. Its competing phases and elements may have used any of our builds. Put on one zero, their energies agreed within 0.13 meV per atom in nine of ten, but about one magnetic run in fifty ended in another state."}, "notes": ["A learned potential took the relaxation's first steps, and DFT finished it. No distortion of lower symmetry was looked for, except any that an order of spins or orbitals brings, so the crystal may be unstable against one.", "The values with spin–orbit coupling rest on a further run, with no atom moved and the spins started along c. All the others leave it out. In our tests on four compounds of Pb, formation energies lay 0.12 eV per atom below measured enthalpies on average without the coupling, and 0.03 below with it.", "The hull is built from a list of measured and predicted phases of these elements, in the same method. Most of those were relaxed by a learned potential and then loosely by DFT, which in a few left the potential's cell as it was.", "In our tests the cohesive energies of 22 transition metals missed by 0.4 eV per atom on average, and a compound carries its elements' errors in proportion.", "Without spin–orbit coupling, which lowers free atoms of Tl, Pb, Bi and Po, the cohesive energy is too high.", "A label such as Cu1 counts that element's sites, in the structure's order.", "The formation energy is relative to fcc Pb, fcc Cu, α-rhombohedral B and O₂ molecules.", "Our list of phases has no other structure of this formula, so none was compared.", "r²SCAN binds monovalent Cu in oxides too weakly against divalent Cu and the metal, by about 0.1 eV for each Cu atom in our test against measurement. So it makes Cu₂O unstable against CuO and Cu, though the real one is stable.", "Its gap is called direct or indirect in the zone of the magnetic cell, which is twice as large as the crystal's primitive cell and folds its bands.", "r²SCAN can choose the wrong magnetic order, or give one to a crystal that really has none."], "caution": "Some of these results are doubtful; see the notes after them.", "structure": {"cell": {"a": 6.807, "b": 4.719, "c": 15.519, "beta": 109}, "sites": [["Pb", "4g", 0.2076, 0.4183, 0.1921], ["Cu", "2a", 0, 0, 0], ["Cu", "4g", 0.2887, 0.4733, 0.4401], ["B", "4g", 0.1401, 0.0151, 0.839], ["B", "4g", 0.4634, 0.0561, 0.5962], ["O", "2e", 0, 0.1087, 0.25], ["O", "4g", 0.0919, 0.1693, 0.4084], ["O", "4g", 0.1019, 0.3076, 0.8476], ["O", "4g", 0.2756, 0.0582, 0.0904], ["O", "4g", 0.356, 0.0506, 0.3404], ["O", "4g", 0.4774, 0.2854, 0.5445]], "relaxed_in": "r²SCAN", "before_relaxation": {"source": "a measured one from the Crystallography Open Database", "space_group": "P2/c", "cell": {"a": 6.802, "b": 4.712, "c": 15.339, "beta": 109.02}, "sites": [["Pb", "4g", 0.2069, 0.4288, 0.1913], ["Cu", "2a", 0, 0, 0], ["Cu", "4g", 0.2907, 0.4815, 0.4414], ["B", "4g", 0.1353, 0.002, 0.8396], ["B", "4g", 0.4622, 0.051, 0.5945], ["O", "2e", 0, 0.1236, 0.25], ["O", "4g", 0.0871, 0.1856, 0.4087], ["O", "4g", 0.0995, 0.2942, 0.8513], ["O", "4g", 0.2754, 0.0757, 0.0874], ["O", "4g", 0.353, 0.0631, 0.3426], ["O", "4g", 0.4755, 0.291, 0.5479]]}}, "values": {"formation_energy_eV_per_atom": -1.801, "energy_above_hull_meV_per_atom": 16, "cohesive_energy_eV_per_atom": 5.47, "band_gap_eV": 1.66, "gap_is_direct": false, "least_direct_gap_eV": 1.7, "density_g_per_cm3": 5.81, "volume_Å3_per_atom": 11.78, "magnetic_order": "antiferromagnetic", "kind_of_order_is_decided_in_this_method": true, "net_moment_μB_per_formula_unit": 0.0, "formation_energy_with_spin_orbit_eV_per_atom": -1.771, "band_gap_with_spin_orbit_eV": 1.64, "dimensions_of_bonding": 3, "is_polar": false, "nearest_neighbours_Å": {"B–O": 1.36, "Cu–O": 1.89, "Pb–O": 2.38}, "neighbours": {"Pb": "5 O (4 at 2.38 to 2.46 and 1 at 2.80 Å) [1 more O at 3.02 Å]", "Cu1": "4 O (2 at 1.91 and 2 at 1.96 Å) [CuO₄ square, angles 83 to 97°]", "Cu2": "5 O (4 at 1.89 to 1.93 and 1 at 2.65 Å) [CuO₄ square, angles 82 to 96°]", "B1": "4 O at 1.42 to 1.52 Å", "B2": "3 O (1 at 1.36, 1 at 1.37 and 1 at 1.39 Å)", "O1": "2 B at 1.52 Å (135° apart) and 2 Pb at 2.40 Å", "O2": "1 B at 1.50 Å, 2 Cu at 1.91 Å and 1 Pb at 2.43 Å", "O3 and O4": "1 B at 1.36 to 1.42 Å, 1 Cu at 1.89 to 1.96 Å (B–O–Cu 120 to 131°) and 1 Pb at 2.38 to 2.46 Å", "O5": "2 B at 1.39 and 1.49 Å (125° apart), 1 Cu at 2.65 Å and 1 Pb at 2.80 Å", "O6": "1 B at 1.37 Å and 2 Cu at 1.91 and 1.93 Å"}, "shortest_distances_of_other_pairs_Å": {"Cu–B": 2.79, "Cu–Cu": 2.88, "Pb–B": 3.05, "Pb–Cu": 3.34, "Pb–Pb": 3.8}, "lowest_mixture_of_other_formulas": [{"formula": "PbB4O7", "space_group": "Pmn2_1", "share_of_atoms": 0.4, "formation_energy_eV_per_atom": -2.424, "structure_is_from": "the Materials Project"}, {"formula": "CuO", "space_group": "C2/c", "share_of_atoms": 0.3, "formation_energy_eV_per_atom": -0.771, "structure_is_from": "the Materials Project"}, {"formula": "Pb2B2O5", "space_group": "P1", "share_of_atoms": 0.3, "formation_energy_eV_per_atom": -2.056, "structure_is_from": "the Materials Project"}], "energy_above_that_mixture_meV_per_atom": 16}, "measured": ["Measured at 153 K: a = 6.802 Å, b = 4.712 Å, c = 15.339 Å and β = 109.02° (Pan et al., Inorganic Chemistry, 2007; COD 4306996). The relaxed volume is 1.4% larger. In the measured cell, the relaxed fractional coordinates put every atom within 0.10 Å of its measured place.", "Measured: volume 11.62 Å³/atom (153 K, diffraction)."], "notes_on_the_results": {"notes": ["Through its 5 O, Pb shares edges with 2 Cu and 2 B, and corners with 1 Pb (Pb–O–Pb 105°), 1 Cu and 3 B. Through its 4 O, Cu1 shares edges with 2 Pb, and corners with 2 Cu (Cu–O–Cu 120°) and 4 B. Through its 5 O, Cu2 shares edges with 1 Pb, 1 Cu and 1 B, and corners with 1 Pb, 1 Cu (Cu–O–Cu 120°) and 4 B. Through its 4 O, B1 shares edges with 2 Pb and 1 Cu, and corners with 1 Pb, 2 Cu and 2 B (B–O–B 125 to 135°). Through its 3 O, B2 shares corners with 2 Pb, 4 Cu and 1 B (B–O–B 125°).", "The relaxed crystal is itself among the listed phases, one from the Materials Project, and the Materials Project or the COD lists a sample in its space group.", "Without a U, the gap in r²SCAN of a compound with moments on an open d shell can be several times too narrow."]}, "run_times": {"relaxation_and_ground_state": ["The learned potential PET-MAD, first guess at the structure, which DFT may not use (40 atoms): 13 s on 4 vCPUs (AMD EPYC).", "r²SCAN single point, 31 runs (spin-polarised): from 10 s (40 atoms, 24 k-points, light settings) to 90 s (40 atoms, 80 k-points) on 16 vCPUs, summing to 10 min.", "r²SCAN single point (40 atoms, 24 k-points, light settings): 19 s on 4 vCPUs (AMD EPYC).", "r²SCAN relaxation, 3 runs (spin-polarised): from 34 s (40 atoms, 24 k-points, 7 steps) to 47 s (80 atoms, 15 k-points, 6 steps) on 16 vCPUs (AMD EPYC), summing to 2.0 min.", "r²SCAN single point with band energies, 3 runs (80 atoms, spin-polarised): from 36 s (15 k-points, bands at 10 k-points) to 1.9 min (40 k-points, bands at 42 k-points) on 16 vCPUs (AMD EPYC), summing to 4.1 min.", "r²SCAN+SOC single point with band energies (80 atoms, 15 k-points, bands at 10 k-points): 3.2 min on 16 vCPUs (AMD EPYC).", "Together these used 5.3 vCPU-hours."]}}